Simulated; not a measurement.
{"formula": "Zr2NiAs", "space_group": "Amm2", "property": "relaxed structure and formation energy", "method": {"name": "r²SCAN", "program": "dft", "known_error": "On compounds other than oxides and halides in our tests, it missed measured formation enthalpies by 0.06 eV per atom and volumes by 1.6% on average. Its competing phases and elements may have used any of our builds. Put on one zero, their energies agreed within 0.13 meV per atom in nine of ten, but about one magnetic run in fifty ended in another state."}, "notes": ["A learned potential took the relaxation's first steps, and DFT finished it. No distortion of lower symmetry was looked for, except any that an order of spins or orbitals brings, so the crystal may be unstable against one.", "The hull is built from a list of measured and predicted phases of these elements, in the same method. Most of those were relaxed by a learned potential and then loosely by DFT, which in a few left the potential's cell as it was.", "In our tests the cohesive energies of 22 transition metals missed by 0.4 eV per atom on average, and a compound carries its elements' errors in proportion.", "The states at the Fermi level are averaged over about 0.1 eV.", "A label such as Zr1 counts that element's sites, in the structure's order.", "The formation energy is relative to ω-Zr (lower in r²SCAN than its usual form), ferromagnetic fcc Ni and black As (not its usual form)."], "values": {"formation_energy_eV_per_atom": -0.905, "energy_above_hull_meV_per_atom": 28, "cohesive_energy_eV_per_atom": 5.63, "band_gap_eV": 0.0, "states_at_fermi_level_per_eV_per_atom": 0.72, "unenhanced_sommerfeld_coefficient_mJ_per_K2_per_mol_of_atoms": 1.7, "density_g_per_cm3": 7.45, "volume_Å3_per_atom": 17.62, "magnetic_order": "none", "dimensions_of_bonding": 3, "is_polar": true, "nearest_neighbours_Å": {"Ni–As": 2.41, "Zr–Ni": 2.73, "Zr–As": 2.75}, "neighbours": {"Zr1": "4 As at 2.75 Å, 3 Ni (1 at 2.76 and 2 at 2.95 Å) and 10 Zr at 3.35 to 3.76 Å", "Zr2": "4 Ni at 2.73 Å, 3 As (1 at 2.83 and 2 at 2.89 Å) and 10 Zr at 3.35 to 3.76 Å", "Ni": "2 As at 2.41 Å (102° apart) and 7 Zr (4 at 2.73, 1 at 2.76 and 2 at 2.95 Å)", "As": "2 Ni at 2.41 Å (102° apart) and 7 Zr (4 at 2.75, 1 at 2.83 and 2 at 2.89 Å)"}, "shortest_distances_of_other_pairs_Å": {"Ni–Ni": 3.71}, "lowest_mixture_of_other_formulas": [{"formula": "Zr3As2", "space_group": "Pnma", "share_of_atoms": 0.625, "formation_energy_eV_per_atom": -1.201, "structure_is_from": "the Materials Project"}, {"formula": "ZrNi3", "space_group": "P6_3/mmc", "share_of_atoms": 0.25, "formation_energy_eV_per_atom": -0.441, "structure_is_from": "the Materials Project"}, {"formula": "ZrNi", "space_group": "Cmcm", "share_of_atoms": 0.125, "formation_energy_eV_per_atom": -0.456, "structure_is_from": "the Materials Project"}], "energy_above_that_mixture_meV_per_atom": 13}, "structure": {"cell": {"a": 3.758, "b": 3.714, "c": 10.1}, "sites": [["Zr", "2a", 0, 0, 0], ["Zr", "2b", 0.5, 0, 0.2961], ["Ni", "2a", 0, 0, 0.7263], ["As", "2b", 0.5, 0, 0.5766]], "relaxed_in": "r²SCAN", "before_relaxation": {"source": "a calculated one from the Alexandria database", "space_group": "Amm2", "cell": {"a": 3.788, "b": 3.725, "c": 10.148}, "sites": [["Zr", "2a", 0, 0, 0], ["Zr", "2b", 0.5, 0, 0.2965], ["Ni", "2a", 0, 0, 0.7263], ["As", "2b", 0.5, 0, 0.5759]]}}, "notes_on_the_results": {"notes": ["Through its 4 As, Zr1 shares edges with 6 Zr, and corners with 12 Zr (Zr–As–Zr 74 to 147°). Through its 3 As, Zr2 shares edges with 2 Zr, and corners with 14 Zr (Zr–As–Zr 74 to 140°). That count leaves out Ni.", "The crystal lies 28 meV per atom above another structure of this formula, one built by analogy with a form of Zr₂NiP, in space group P2_1/m. That structure has a formation energy of −0.933 eV per atom and 17.6 Å³ per atom, and is listed with 8 atoms in its primitive cell. On its own mesh of k-points, that structure's gap is zero in r²SCAN.", "No lower state came from starting with parallel or opposed spins."]}, "run_times": {"relaxation_and_ground_state": ["The learned potential PET-OMat, first guess at the structure, which DFT may not use (4 atoms): 10 s on 4 vCPUs (Intel Xeon).", "r²SCAN single point, 11 runs: from 6 s (4 atoms, 480 k-points, light settings) to 22 s (8 atoms, 240 k-points, spin-polarised, light settings) on 4 vCPUs, summing to 2.0 min.", "r²SCAN single point (8 atoms, 270 k-points, spin-polarised, light settings): 9 s on 16 vCPUs (AMD EPYC).", "r²SCAN relaxation (4 atoms, 560 k-points, 6 steps): 20 s on 4 vCPUs (Intel Xeon).", "r²SCAN relaxation (4 atoms, 3,240 k-points, 5 steps): 17 s on 16 vCPUs (AMD EPYC).", "r²SCAN single point with band energies (4 atoms, 672 k-points, bands at 491 k-points): 27 s on 4 vCPUs (Intel Xeon).", "Together these used 19 vCPU-minutes."]}}